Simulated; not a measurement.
{"formula": "La2CuGe3", "space_group": "Fmmm", "property": "Bader charges", "method": {"name": "r²SCAN, with Bader's analysis of the density", "program": "our DFT code", "known_error": "In our tests on over 100 crystals, our DFT code's and VASP's mean charges of an element differed by 0.01 e in the median, and by about 0.3 e at most, in perchlorates, where our DFT code's match a calculation with all the electrons."}, "notes": ["A Bader charge is not an oxidation state: in a salt it's usually smaller, and in an alloy it also counts how the atoms share the space.", "Our own script averages the atoms' charges, and gives any maximum of the density on a bond between two like atoms of a non-metal or metalloid to those atoms.", "Electrons between the atoms, as in an electride, count as an atom's unless the density has a maximum there."], "structure": {"cell": {"a": 8.42, "b": 8.845, "c": 14.564}, "sites": [["La", "8f", 0.25, 0.25, 0.25], ["La", "8h", 0, 0.2424, 0], ["Cu", "8i", 0, 0, 0.3335], ["Ge", "8i", 0, 0, 0.1713], ["Ge", "16n", 0.2398, 0, 0.4145]], "relaxed_in": "r²SCAN", "starting_structure": "a calculated one from the Alexandria database"}, "values": {"mean_charges_e": {"La": 1.46, "Cu": -0.43, "Ge": -0.83}, "mean_basin_volumes_Å3": {"La": 23.3, "Cu": 17.7, "Ge": 23.8}}, "ground_state": {"method": "r²SCAN", "program": "our DFT code", "energy_above_hull_meV_per_atom": 0, "magnetic_order": "none"}, "run_times": {"this_property": ["Our DFT code, r²SCAN single point with Bader charges (12 atoms, 360 k-points): 19 s on 16 vCPUs (AMD EPYC)."]}}